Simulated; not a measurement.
{"material": "amorphous SiO₂/largely crystalline HfO₂ with an oxide layer of 50% Ge and 50% Lu", "family": "dipole layers between amorphous silica and largely crystalline hafnia", "design": {"dopant": "Ge", "codopant": "Lu", "share": 50}, "added_cations_1e14_per_cm2": {"Ge": 3.63, "Lu": 3.63}, "method": "Learned potentials made this structure. NEP89 quenched the two films, and PET-MAD relaxed them, and then, with every mass set to 25 u, melted the middle of the stack at 5000 K, held it at 3200 K for 4.5 ps, cooled it to 1400 K in 9 ps and then to 100 K, and relaxed it. r²SCAN at 500 eV (PAW, Γ point, dipole correction) then relaxed it for up to 12 steps, towards 0.12 eV/Å. Atoms tagged 0 stayed where the potentials put them, and those tagged 2 moved as one body. The undoped stacks' and crystalline oxides' values were calculated beforehand in the DFT code, with the same PAW files. A threshold shift is the vacuum step of a blank, which is the same stack with a layer of HfO₂, less this stack's.", "check_against_measurements": "This method missed its check: for six elements, differences between mean shifts were 0.32 V off, where 0.25 was allowed and predicting no change gives 0.44. That supports a large change's direction, and not its size. The other quantities are unchecked. No measured shift was compared for Ge. No measured shift was compared for Lu.", "limits": "There is no silicon channel, gate metal or fixed charge, and the layer was put at the interface by hand. The potentials have no explicit long-range electrostatics. PET-MAD's energies favour large dipoles more than r²SCAN's do, so it probably exaggerates differences between layers. The slab's free faces can set its gap. The melt's height is fixed by an assumed volume for each oxide, which the added thickness mostly repeats.", "note": "This is one small glass. Its step scatters from glass to glass by 0.6 to 1.2 V, depending on the layer, so only the mean of many is a prediction. A state's shares are as the DFT code divides it among the atoms, and another division would give other shares.", "zero_of_the_shifts": "The blank only adds HfO₂ to HfO₂, which should shift nothing, yet its vacuum step lies 0.26 ± 0.05 V from that of the stack with no layer, for an unknown cause. So the zero of these shifts is unsure by about that much, and those from the blank were mostly more negative than the measured ones. This layer's mean shift is negative from the blank and positive from the stack with no layer, so the calculation doesn't show which way it moves a threshold.", "threshold_shift_of_all_cells_V": {"mean": -0.124, "standard_error": 0.075, "cells": 124, "mean_from_the_stack_with_no_layer": 0.142}, "r2SCAN": {"vacuum_step_hafnia_less_silica_eV": -0.837, "slab_gap_eV": 3.453, "highest_filled_state_shares": {"Si": 0.0, "O": 0.95, "Hf": 0.05, "Lu": 0.0, "Ge": 0.0}, "lowest_empty_state_shares": {"Si": 0.0, "O": 0.4, "Hf": 0.6, "Lu": 0.0, "Ge": 0.0}, "threshold_shift_V": -0.324, "largest_force_left_eV_per_angstrom": 0.043, "dopants": {"Ge": {"effective_coordination_number": 3.98, "oxygen_bond_angstrom": 1.754, "share_of_its_oxygens_on_Si": 0.2, "share_of_its_oxygens_on_Hf": 0.47}, "Lu": {"effective_coordination_number": 5.55, "oxygen_bond_angstrom": 2.209, "share_of_its_oxygens_on_Si": 0.25, "share_of_its_oxygens_on_Hf": 0.7}}, "Si_O_Si_bridges": 44, "oxygens_on_one_Si": 8, "O_O_bonds": 0}, "structure_from_the_learned_potentials": {"cell_angstrom": [10.5, 10.5, 30.0], "elements": "Si Si O O Si O Si O Si Si O O O O O O Si O O Si O O Si O O O O O Si O O O O Si O O Si Si O O Si O Si Si O O Si Si O O O O O O Si O O O O O O O Si O O Si O Si Si O O Si O O O O O O Hf O Hf O O O Hf O O O O O O O Hf O O Hf O O O Hf O Hf Hf Hf Hf O Hf O Hf Hf O Hf O O O O O Hf O O Hf Hf O O Hf Hf O O O O O O O O O Hf Hf O O O Hf O Hf Hf Lu O O O O O Lu Ge Lu Ge O O O O O O O Ge O Lu Ge O", "tags": "0101000011100001110111100100111111100110000111000101011000111001111011102221111221112111112212221111212212212112212121122121211112111222112111121111111111111111111111", "positions_angstrom": [[4.026, 0.804, 6.426], [8.119, 4.671, 11.058], [7.85, 9.579, 5.579], [7.888, 6.116, 10.312], [6.425, 9.243, 6.337], [7.815, 1.216, 8.793], [9.622, 6.257, 6.255], [5.628, 2.714, 9.073], [4.645, 8.05, 11.338], [2.664, 2.563, 11.117], [1.1, 6.366, 16.424], [0.784, 2.546, 5.734], [5.471, 4.987, 5.786], [0.204, 5.222, 5.554], [9.85, 6.064, 7.873], [5.737, 7.685, 10.162], [7.103, 2.275, 9.754], [1.66, 9.864, 9.676], [6.724, 6.075, 7.847], [6.488, 6.372, 9.478], [0.071, 4.324, 9.971], [3.576, 3.754, 10.542], [0.437, 4.422, 11.549], [9.876, 7.841, 5.908], [8.093, 5.905, 5.745], [4.328, 9.678, 11.328], [2.8, 4.302, 5.674], [1.184, 4.244, 7.747], [7.402, 6.687, 15.205], [7.833, 2.826, 14.086], [1.446, 6.427, 9.35], [2.178, 1.834, 9.758], [6.917, 4.295, 12.037], [4.666, 4.001, 9.373], [5.482, 5.224, 9.963], [3.598, 0.368, 7.959], [8.024, 10.09, 8.703], [1.667, 6.958, 10.863], [1.288, 5.752, 11.889], [4.524, 2.376, 6.269], [1.084, 0.961, 6.038], [5.212, 10.276, 5.953], [9.383, 9.387, 6.149], [8.323, 0.161, 11.44], [9.415, 4.54, 12.076], [3.506, 1.566, 12.091], [1.238, 4.073, 6.135], [2.177, 0.593, 8.748], [4.113, 4.438, 7.926], [9.306, 6.524, 20.076], [6.049, 7.687, 5.938], [3.206, 7.367, 11.009], [2.629, 0.649, 5.557], [8.015, 9.578, 10.242], [6.932, 4.112, 13.642], [6.734, 9.429, 7.939], [9.28, 9.691, 7.754], [1.032, 0.646, 7.625], [8.016, 3.596, 9.841], [1.365, 3.141, 11.923], [0.596, 8.153, 11.2], [10.432, 10.447, 5.456], [4.257, 4.004, 6.369], [7.351, 1.461, 11.184], [7.305, 8.112, 14.343], [0.778, 9.747, 11.023], [9.977, 0.205, 11.257], [0.467, 5.274, 8.767], [3.415, 10.467, 12.401], [5.003, 7.751, 12.893], [1.761, 10.232, 12.245], [6.55, 6.152, 6.252], [5.44, 9.778, 23.732], [7.906, 8.359, 22.389], [2.891, 9.901, 23.845], [1.334, 6.386, 20.075], [1.426, 8.14, 18.216], [0.141, 1.143, 21.818], [4.862, 8.354, 14.794], [10.414, 9.929, 23.888], [9.742, 1.355, 23.535], [9.25, 8.406, 18.341], [0.168, 8.248, 21.838], [8.459, 6.899, 16.392], [9.509, 4.692, 23.402], [5.408, 4.022, 14.025], [8.444, 2.337, 16.742], [4.123, 6.773, 19.443], [6.572, 3.028, 19.826], [0.172, 4.778, 21.796], [3.002, 6.559, 23.773], [7.93, 4.507, 22.218], [5.315, 1.437, 19.844], [0.506, 3.018, 23.682], [8.375, 6.384, 23.863], [6.662, 9.963, 22.162], [7.696, 5.423, 14.278], [9.008, 0.491, 19.032], [4.076, 3.009, 19.536], [2.97, 6.89, 17.576], [5.47, 1.302, 21.926], [5.1, 8.552, 19.503], [4.145, 8.241, 23.283], [1.835, 3.014, 22.156], [7.765, 10.021, 17.934], [2.658, 8.268, 21.869], [1.547, 9.964, 22.239], [10.16, 8.886, 14.302], [4.197, 1.055, 23.536], [0.111, 1.405, 19.72], [5.016, 2.818, 16.483], [9.567, 8.034, 23.44], [0.315, 6.444, 23.744], [5.296, 4.971, 21.706], [2.736, 4.806, 21.928], [1.356, 1.329, 18.2], [5.723, 1.745, 24.544], [5.12, 4.927, 19.563], [9.325, 3.025, 19.72], [8.593, 2.964, 24.244], [6.871, 6.333, 22.346], [0.033, 4.719, 19.666], [7.981, 0.874, 22.814], [2.433, 3.9, 15.689], [4.265, 4.942, 23.437], [7.901, 6.637, 18.576], [5.852, 6.65, 15.664], [1.11, 9.955, 20.074], [6.2, 0.921, 17.934], [3.421, 3.019, 23.606], [9.089, 4.976, 18.17], [5.274, 8.405, 21.595], [6.648, 8.328, 18.198], [5.494, 6.771, 23.72], [2.675, 1.15, 22.014], [1.629, 6.468, 22.175], [7.88, 3.373, 18.331], [3.93, 8.659, 17.713], [5.953, 4.297, 24.224], [1.316, 3.065, 20.22], [2.379, 10.057, 18.115], [1.05, 4.176, 17.929], [0.162, 8.036, 19.77], [6.782, 2.812, 23.304], [1.164, 10.464, 14.458], [5.657, 10.147, 15.578], [6.584, 10.146, 20.142], [3.968, 10.342, 19.588], [3.475, 0.875, 16.973], [7.977, 10.273, 12.964], [10.389, 8.129, 16.434], [0.934, 4.639, 16.215], [4.452, 4.793, 15.622], [5.138, 1.072, 16.458], [3.812, 5.015, 17.769], [6.57, 5.018, 18.114], [8.53, 9.903, 16.078], [3.51, 9.958, 13.934], [10.062, 4.178, 15.277], [6.654, 6.533, 20.224], [1.372, 9.704, 16.33], [8.488, 9.423, 14.384], [10.25, 1.417, 14.598], [2.861, 2.917, 17.75], [9.185, 2.637, 15.179], [3.497, 7.108, 15.609]]}, "structure_after_r2SCAN": {"cell_angstrom": [10.5, 10.5, 30.0], "elements": "Si Si O O Si O Si O Si Si O O O O O O Si O O Si O O Si O O O O O Si O O O O Si O O Si Si O O Si O Si Si O O Si Si O O O O O O Si O O O O O O O Si O O Si O Si Si O O Si O O O O O O Hf O Hf O O O Hf O O O O O O O Hf O O Hf O O O Hf O Hf Hf Hf Hf O Hf O Hf Hf O Hf O O O O O Hf O O Hf Hf O O Hf Hf O O O O O O O O O Hf Hf O O O Hf O Hf Hf Lu O O O O O Lu Ge Lu Ge O O O O O O O Ge O Lu Ge O", "tags": "0101000011100001110111100100111111100110000111000101011000111001111011102221111221112111112212221111212212212112212121122121211112111222112111121111111111111111111111", "positions_angstrom": [[4.026, 0.804, 6.426], [8.12, 4.671, 11.033], [7.85, 9.579, 5.579], [7.892, 6.121, 10.297], [6.425, 9.243, 6.337], [7.815, 1.216, 8.793], [9.622, 6.257, 6.255], [5.628, 2.714, 9.073], [4.64, 8.048, 11.342], [2.668, 2.562, 11.119], [1.06, 6.361, 16.405], [0.784, 2.546, 5.734], [5.471, 4.987, 5.786], [0.204, 5.222, 5.554], [9.85, 6.064, 7.873], [5.73, 7.684, 10.163], [7.107, 2.28, 9.75], [1.669, 9.852, 9.664], [6.724, 6.075, 7.847], [6.486, 6.376, 9.478], [0.088, 4.316, 9.968], [3.574, 3.753, 10.535], [0.436, 4.415, 11.55], [9.876, 7.841, 5.908], [8.093, 5.905, 5.745], [4.337, 9.679, 11.328], [2.8, 4.302, 5.674], [1.184, 4.244, 7.747], [7.381, 6.676, 15.168], [7.826, 2.822, 14.028], [1.445, 6.426, 9.351], [2.178, 1.826, 9.765], [6.907, 4.292, 11.996], [4.67, 4.0, 9.372], [5.482, 5.227, 9.956], [3.598, 0.368, 7.959], [8.024, 10.09, 8.703], [1.663, 6.957, 10.865], [1.284, 5.749, 11.886], [4.524, 2.376, 6.269], [1.084, 0.961, 6.038], [5.212, 10.276, 5.953], [9.383, 9.387, 6.149], [8.328, 0.165, 11.431], [9.41, 4.531, 12.055], [3.516, 1.567, 12.092], [1.238, 4.073, 6.135], [2.177, 0.593, 8.748], [4.113, 4.438, 7.926], [9.242, 6.516, 20.06], [6.049, 7.687, 5.938], [3.197, 7.376, 11.011], [2.629, 0.649, 5.557], [8.007, 9.578, 10.24], [6.923, 4.11, 13.601], [6.734, 9.429, 7.939], [9.28, 9.691, 7.754], [1.032, 0.646, 7.625], [8.025, 3.601, 9.809], [1.37, 3.138, 11.927], [0.592, 8.151, 11.196], [10.432, 10.447, 5.456], [4.257, 4.004, 6.369], [7.368, 1.475, 11.179], [7.289, 8.102, 14.309], [0.783, 9.742, 11.01], [9.981, 0.198, 11.235], [0.467, 5.274, 8.767], [3.418, 10.467, 12.397], [4.983, 7.737, 12.894], [1.767, 10.238, 12.224], [6.55, 6.152, 6.252], [5.346, 9.757, 23.724], [7.812, 8.338, 22.381], [2.797, 9.881, 23.837], [1.268, 6.365, 20.053], [1.378, 8.13, 18.212], [0.048, 1.137, 21.808], [4.836, 8.34, 14.798], [10.32, 9.908, 23.88], [9.648, 1.334, 23.527], [9.193, 8.41, 18.332], [0.072, 8.219, 21.828], [8.42, 6.887, 16.369], [9.415, 4.672, 23.394], [5.399, 4.035, 13.992], [8.373, 2.351, 16.707], [4.069, 6.755, 19.421], [6.514, 3.002, 19.823], [0.08, 4.767, 21.784], [2.908, 6.538, 23.765], [7.836, 4.486, 22.21], [5.25, 1.422, 19.838], [0.412, 2.997, 23.674], [8.281, 6.364, 23.855], [6.568, 9.942, 22.154], [7.69, 5.422, 14.23], [8.94, 0.507, 18.991], [4.016, 2.987, 19.507], [2.923, 6.881, 17.57], [5.376, 1.282, 21.918], [5.045, 8.538, 19.495], [4.051, 8.22, 23.275], [1.741, 2.993, 22.148], [7.709, 10.004, 17.912], [2.564, 8.247, 21.861], [1.453, 9.944, 22.231], [10.143, 8.884, 14.292], [4.103, 1.034, 23.528], [0.043, 1.394, 19.71], [4.959, 2.808, 16.433], [9.473, 8.013, 23.432], [0.221, 6.424, 23.736], [5.21, 4.941, 21.694], [2.642, 4.786, 21.92], [1.307, 1.313, 18.199], [5.629, 1.724, 24.536], [5.056, 4.905, 19.541], [9.264, 3.013, 19.704], [8.499, 2.944, 24.236], [6.777, 6.312, 22.337], [-0.027, 4.703, 19.643], [7.887, 0.854, 22.806], [2.378, 3.896, 15.649], [4.171, 4.921, 23.429], [7.84, 6.619, 18.567], [5.833, 6.621, 15.628], [1.033, 9.94, 20.073], [6.146, 0.917, 17.923], [3.327, 2.998, 23.598], [9.026, 4.96, 18.157], [5.185, 8.383, 21.588], [6.591, 8.312, 18.19], [5.4, 6.75, 23.712], [2.581, 1.129, 22.006], [1.535, 6.448, 22.167], [7.82, 3.355, 18.325], [3.881, 8.647, 17.711], [5.859, 4.277, 24.216], [1.244, 3.058, 20.204], [2.327, 10.051, 18.121], [0.976, 4.147, 17.891], [0.101, 8.021, 19.758], [6.688, 2.791, 23.296], [1.148, 10.467, 14.458], [5.622, 10.129, 15.582], [6.518, 10.125, 20.132], [3.905, 10.329, 19.589], [3.438, 0.859, 16.974], [7.98, 10.278, 12.952], [10.344, 8.126, 16.434], [0.883, 4.639, 16.187], [4.407, 4.785, 15.586], [5.097, 1.065, 16.444], [3.763, 4.997, 17.745], [6.511, 4.998, 18.103], [8.485, 9.892, 16.061], [3.503, 9.957, 13.927], [10.02, 4.181, 15.235], [6.587, 6.508, 20.214], [1.346, 9.691, 16.319], [8.468, 9.413, 14.37], [10.223, 1.413, 14.631], [2.802, 2.904, 17.72], [9.142, 2.643, 15.161], [3.469, 7.103, 15.601]]}, "run_times": ["melt and quench of 2 cells with the learned potential PET-MAD, 64 runs (166 atoms): 2,081 to 5,269 s each on 4 vCPUs (AMD EPYC, Intel Xeon).", "r²SCAN relaxation, 128 runs (166 atoms): 111 to 739 s each on 16 vCPUs (AMD EPYC, Intel Xeon).", "HSE06 single point, 4 runs (166 atoms): 415 to 2,049 s each on 16 vCPUs (AMD EPYC, Intel Xeon)."]}